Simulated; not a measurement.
{"formula": "Sr6ZnRu2O12", "space_group": "C2/m", "property": "magnetocrystalline anisotropy and orbital moments", "method": {"name": "r²SCAN with spin–orbit coupling, in the projected form, by second variation", "program": "dft", "known_error": "On insulators with first-row d³ or high-spin d⁵ ions in our tests, it missed the measured anisotropy by up to 0.35 meV per magnetic atom. On eight of those in the DFT code, second variation missed by up to 0.13 meV, which was half of that crystal's measured value, and gave the wrong sign for one with a tiny anisotropy. r²SCAN has no unique form for spins that can tilt. On 60 random magnets with small cells, in the DFT code but with older PAW data and coarser k-meshes, the spin–orbit part in its multicollinear form, which we trust less, differed from the projected form's by a median of 21%, and had the other sign for 6. In the projected form, second variation came within 10% of self-consistent runs for 56 of the 58 of those that had both."}, "notes": ["With 4d and 5d ions we have set three insulators against measurements, whose sizes are uncertain by a factor of two or three. For SrRu₂O₆ and NaOsO₃ r²SCAN gave the measured easy axis, but a smaller size, by up to about five times, or fifteen with canting left out. For (NH₄)₂ReF₆, with rubidium standing in for its ammonium, it gave about twice the size that a powder's susceptibility suggests, and the other sign.", "The anisotropy is for 0 K, and includes the dipolar energy. We haven't tested the orbital moments against measurements.", "An element's sites are numbered as they come in the structure.", "The remaining notes are on the crystal's structure and ground state.", "r²SCAN can choose the wrong magnetic order, or give one to a crystal that really has none."], "caution": "Some of these results are doubtful; see the notes after them.", "values": {"anisotropy_constant_MJ_per_m3": 0.063, "anisotropy_energy_meV_per_magnetic_atom": 0.057, "easy_axis": "[1 0 0.64]", "hard_axis": "[0.06 0 1]", "direction_is_clear_of_the_known_error": false, "orbital_moments_μB": {"spins along [1 0 0.64]": {"Ru": -0.012, "O3": 0.006, "O4": 0.007, "O5": 0.004}, "spins along b": {"Ru": -0.012, "O3": 0.007, "O4": 0.007, "O5": 0.004}}}, "structure": {"cell": {"a": 16.658, "b": 5.558, "c": 6.867, "beta": 113.82}, "sites": [["Sr", "4i", 0.1126, 0, 0.7093], ["Sr", "4i", 0.2079, 0, 0.2901], ["Sr", "4i", 0.4516, 0, 0.7136], ["Zn", "2a", 0, 0, 0], ["Ru", "4i", 0.3331, 0, 0.0012], ["O", "4e", 0.25, 0.25, 0], ["O", "4i", 0.0559, 0, 0.3294], ["O", "4i", 0.2799, 0, 0.6825], ["O", "4i", 0.385, 0, 0.3173], ["O", "8j", 0.0872, 0.2609, 0]], "relaxed_in": "r²SCAN", "starting_structure": "a calculated one from the Materials Project"}, "ground_state": {"method": "r²SCAN", "program": "dft", "energy_above_hull_meV_per_atom": 0, "magnetic_order": "antiferromagnetic"}, "notes_on_the_results": {"notes": ["In the calculated order, spins are opposed in all of the Ru–Ru pairs at 3.92 Å and in 1/3 at 5.56 Å. The real crystal's pattern can be another.", "Spin–orbit coupling is added to the collinear state by second variation. In r²SCAN the spin moments within atomic spheres are Ru ±1.42, O3 ±0.08, O4 ±0.10, O5 ±0.16 μB. Without spin–orbit coupling, and on a rough k-mesh, the gap is about 1.6 eV.", "The easiest direction comes out as [1 0 0.64]. Spins along b cost 0.057 meV per magnetic atom more, and along [0.06 0 1], the hardest, 0.097. The barrier between the first two is K = 0.063 MJ/m³. In our tests on insulators semilocal functionals have missed by as much as this K, so which direction is easiest is in some doubt.", "In meV per magnetic atom, the energy along b less that along [1 0 0.64] is made of +0.064 from spin–orbit coupling in second variation and −0.008 from the dipolar fields between the atoms (without a sample's shape). Half the change in each element's spin–orbit energy is Sr −0.008, Zn +0.000, Ru +0.069, O +0.003. That splits what two elements cause together equally between them, and would add up to the first part if second order were exact.", "Orbital moments are means over a site's atoms, projected on orthogonalised (Löwdin) atomic orbitals, in second variation, and positive where parallel to the atom's spin.", "The dipolar part is summed over the spin density of the run without spin–orbit coupling. It leaves out each atom's field on itself, taking an atom to be all the points that lie nearest to it. With touching spheres as the atoms, it would be −0.007 meV per magnetic atom, in place of −0.008.", "In its projected form, r²SCAN sees the spin density only along the direction that is being tested, so a tilt of the spins away from that direction has no exchange field.", "The finest k-mesh has 256 points, with a smearing of 0.05 eV. The directions are compared by their free energies at that smearing. The PAW data and the cutoff, of 594 eV, are the defaults of the DFT code.", "The remaining notes are on the crystal's structure and ground state.", "Without a U, the gap in r²SCAN of a compound with moments on an open d shell can be several times too narrow.", "The ground state leaves out spin–orbit coupling, which is strong on Ru, and can change or remove the moments, and with them the order and any gap."]}, "run_times": {"this_property": ["r²SCAN single point (21 atoms, 32 k-points, spin-polarised): 56 s on 4 vCPUs (Intel Xeon).", "NumPy and SciPy, dipolar sum over the spin density: 47 s on 4 vCPUs (Intel Xeon).", "r²SCAN single point with force-theorem magnetic anisotropy, continued from the converged state, 2 runs (21 atoms, 32 k-points, spin-polarised): 2.2 min and 8.2 min (256-point k-mesh for the non-self-consistent bands) on 4 vCPUs (Intel Xeon).", "Together these used 49 vCPU-minutes."]}}